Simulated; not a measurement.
{"material": "Sb(0001) on TiC(001) (rock salt structure)", "family": "metal films on conducting carbides and nitrides", "design": {"metal": "Sb(0001)", "substrate": "TiC(001)"}, "interface": "Sb(0001) on TiC(001) (rock salt structure)", "metal_structure": "α-arsenic", "model": "A clean film on a clean face, at 0 K. It is strained to a common cell with at least six of its atoms to a layer, and never to a smaller one or a multiple of that, even where the two lattices match, so it usually meets the face at many different sites. The work of adhesion is the work to part them, or twice the metal's surface energy if that is less. The contact angle follows from it by the Young–Dupré equation.", "method": "r²SCAN+rVV10 with PAW at 450 eV, in the DFT code. The learned potential PET-MAD searched for the face's reconstruction and the film's placing, and DFT relaxed the lowest that it found, with the ceramic's lower half held and the film's outer layers rigid. There is no dipole correction. Each material's crystal and surface energy, and an insulator's band edges, were calculated once beforehand, and aren't among this design's timed runs.", "check_against_measurements": {"summary": "The work of adhesion was compared with published wetting, mostly read at second hand (Samsonov 1980, Xiao 1996, Nicholas 1998, Frage 2002, and others). Nearly all is of liquid drops, whose works were divided by 0.78, the median ratio of the liquids' measured tensions to the calculated surface energies. Only six pairs on these crystals were scored, too few for a verdict. Changes between Ag, Cu, Co and Ni on TiN were 0.89 J/m² off, against 1.68 for predicting none. The one change of substrate was 2.7 J/m² off, against a single doubtful angle for Co on ZrN, so the least change is supported only for a change of metal. On TiN and TiC, Ag, Cu, Co and Sn came out 0.5 to 1.2 J/m² too high. Pairs that reacted in the laboratory or were disputed were left out, though some are allowed here, such as Co on TiC. The angle was not scored, and the height is unchecked. Those six are all on the rock salt structure. Two that were found later, Cu on Mo₂C and Ag on Ti₂SnC, were missed by 0.1 and 0.2 J/m². The second was calculated to wet fully, so its value is just twice silver's surface energy. The other structures are unchecked, as are films of Sb, Bi and compounds.", "properties": {"work of adhesion": {"bar": "missed, with an error in a change of 1.30 J/m² where at most 0.45 was allowed, on 4 independent changes where 8 were needed", "least_change_taken_as_resolved": "1.5 J/m²"}}}, "work_of_adhesion_J_per_m2": 0.58, "work_to_part_J_per_m2": 0.58, "work_to_part_before_sides_relax_J_per_m2": 0.72, "work_to_part_by_PET_MAD_J_per_m2": 0.41, "given_back_as_sides_relax_J_per_m2": {"film": 0.11, "ceramic": 0.03}, "contact_angle_degrees": 23, "metal_surface_energy_J_per_m2": 0.3, "ceramic_surface_energy_mean_of_both_faces_J_per_m2": 2.1, "first_layer_above_highest_ceramic_atom_angstrom": 2.58, "first_layer_to_nearest_ceramic_atom": {"Sb–C": {"least_angstrom": 2.27, "mean_angstrom": 2.95, "film_atoms": 7, "film_atoms_near_the_least": 2, "near_means_within_angstrom": 0.35}, "Sb–Ti": {"least_angstrom": 2.91, "mean_angstrom": 2.99, "film_atoms": 7, "film_atoms_near_the_least": 7, "near_means_within_angstrom": 0.35}}, "in_the_top_angstrom_of_a_cell_of_the_bare_face": "1 C and 1 Ti", "area_angstrom2": 112.0, "film_principal_strains": [0.0356, -0.0474], "angle_as_laid_between_film_shortest_in_plane_bond_and_face_shortest_repeat_degrees": 11.3, "k_mesh": [6, 1, 1], "crystals": ["Sb is indexed in R-3m, with a = 4.328 Å, c = 11.344 Å, as DFT relaxed it. It started from the Crystallography Open Database's entry 9009655, which PET-MAD relaxed first."], "structure_relaxed_by_PET_MAD": {"cell_angstrom": [[3.055, 3.055, 0.0], [-18.332, 18.332, 0.0], [0.0, 0.0, 29.457]], "elements": ["C", "C", "C", "C", "C", "C", "C", "C", "C", "C", "C", "C", "Ti", "Ti", "Ti", "Ti", "Ti", "Ti", "Ti", "Ti", "Ti", "Ti", "Ti", "Ti", "C", "C", "C", "C", "C", "C", "C", "C", "C", "C", "C", "C", "Ti", "Ti", "Ti", "Ti", "Ti", "Ti", "Ti", "Ti", "Ti", "Ti", "Ti", "Ti", "C", "C", "C", "C", "C", "C", "C", "C", "C", "C", "C", "C", "Ti", "Ti", "Ti", "Ti", "Ti", "Ti", "Ti", "Ti", "Ti", "Ti", "Ti", "Ti", "C", "C", "C", "C", "C", "C", "C", "C", "C", "C", "C", "C", "Ti", "Ti", "Ti", "Ti", "Ti", "Ti", "Ti", "Ti", "Ti", "Ti", "Ti", "Ti", "Sb", "Sb", "Sb", "Sb", "Sb", "Sb", "Sb", "Sb", "Sb", "Sb", "Sb", "Sb", "Sb", "Sb", "Sb", "Sb", "Sb", "Sb", "Sb", "Sb", "Sb", "Sb", "Sb", "Sb", "Sb", "Sb", "Sb", "Sb", "Sb", "Sb", "Sb", "Sb", "Sb", "Sb", "Sb", "Sb", "Sb", "Sb", "Sb", "Sb", "Sb", "Sb"], "positions_angstrom": [[-13.748, 16.803, 5.5], [-13.748, 19.858, 5.5], [-10.693, 13.748, 5.5], [-10.693, 16.803, 5.5], [-7.638, 10.692, 5.5], [-7.638, 13.748, 5.5], [-4.583, 7.637, 5.5], [-4.583, 10.692, 5.5], [-1.527, 4.582, 5.5], [-1.527, 7.637, 5.5], [-16.804, 19.858, 5.5], [1.528, 4.582, 5.5], [-15.276, 15.276, 5.599], [-15.276, 18.332, 5.599], [-12.221, 12.221, 5.599], [-12.221, 15.276, 5.599], [-9.166, 9.166, 5.599], [-9.166, 12.221, 5.599], [-6.11, 6.11, 5.599], [-6.11, 9.166, 5.599], [-3.055, 3.055, 5.599], [-3.055, 6.11, 5.599], [-18.332, 18.332, 5.599], [0.0, 3.055, 5.599], [-15.276, 15.276, 7.687], [-15.276, 18.332, 7.687], [-12.221, 12.221, 7.687], [-12.221, 15.276, 7.687], [-9.166, 9.166, 7.687], [-9.166, 12.221, 7.687], [-6.111, 6.111, 7.687], [-6.111, 9.166, 7.687], [-3.055, 3.055, 7.687], [-3.055, 6.111, 7.687], [0.0, 0.0, 7.687], [-0.0, 3.055, 7.687], [-13.749, 16.804, 7.687], [-16.804, 16.804, 7.687], [-10.694, 13.749, 7.687], [-13.749, 13.749, 7.687], [-7.638, 10.694, 7.687], [-10.694, 10.694, 7.687], [-4.583, 7.638, 7.687], [-7.638, 7.638, 7.687], [-1.528, 4.583, 7.687], [-4.583, 4.583, 7.687], [1.528, 1.528, 7.687], [-1.528, 1.528, 7.687], [-13.75, 16.798, 9.848], [-16.811, 16.802, 9.854], [-10.686, 13.742, 9.864], [-13.749, 13.746, 9.849], [-7.635, 10.703, 9.86], [-10.689, 10.695, 9.87], [-4.572, 7.645, 9.851], [-7.626, 7.646, 9.85], [-1.534, 4.572, 9.842], [-4.584, 4.581, 9.844], [1.521, 1.521, 9.863], [-1.528, 1.514, 9.856], [-15.27, 15.267, 9.832], [-15.271, 18.321, 9.832], [-12.224, 12.228, 9.841], [-12.228, 15.283, 9.832], [-9.152, 9.168, 9.84], [-9.16, 12.227, 9.808], [-6.108, 6.124, 9.837], [-6.092, 9.168, 9.836], [-3.062, 3.052, 9.826], [-3.054, 6.112, 9.833], [-0.008, -0.004, 9.81], [-0.012, 3.056, 9.835], [-15.285, 15.273, 12.025], [-15.293, 18.341, 11.997], [-12.212, 12.218, 12.011], [-12.225, 15.278, 12.03], [-9.162, 9.184, 12.01], [-9.161, 12.219, 12.177], [-6.082, 6.144, 12.02], [-6.078, 9.196, 12.03], [-3.086, 3.03, 12.011], [-3.049, 6.096, 11.999], [0.005, -0.023, 12.13], [-0.01, 3.04, 12.011], [-13.751, 16.8, 11.958], [-16.781, 16.772, 11.922], [-10.722, 13.78, 11.936], [-13.752, 13.749, 11.961], [-7.589, 10.676, 11.926], [-10.676, 10.706, 11.945], [-4.561, 7.643, 11.96], [-7.614, 7.647, 11.963], [-1.544, 4.578, 11.954], [-4.578, 4.582, 11.91], [-16.811, 19.847, 11.928], [-1.574, 1.556, 11.928], [-4.551, 11.523, 14.829], [-0.477, 10.707, 14.813], [-17.236, 25.281, 14.84], [-10.341, 16.481, 14.824], [-5.934, 15.477, 14.423], [-15.635, 21.556, 14.342], [-11.324, 20.321, 14.793], [-2.219, 12.296, 16.444], [-1.003, 8.34, 16.293], [-17.883, 22.877, 16.324], [-7.85, 17.074, 16.183], [-6.48, 13.166, 16.153], [-13.176, 22.197, 15.928], [-12.114, 18.066, 16.44], [-4.157, 13.82, 18.665], [-2.848, 9.892, 18.665], [-1.538, 5.964, 18.665], [-9.831, 18.622, 18.665], [-8.522, 14.694, 18.665], [-15.506, 23.423, 18.665], [-14.196, 19.495, 18.665], [-4.739, 11.493, 20.175], [-0.374, 10.62, 20.175], [-17.397, 25.023, 20.175], [-10.413, 16.294, 20.175], [-6.049, 15.421, 20.175], [-16.087, 21.095, 20.175], [-11.723, 20.222, 20.175], [-2.266, 12.22, 22.446], [-0.956, 8.292, 22.446], [-17.979, 22.696, 22.446], [-7.94, 17.021, 22.446], [-6.631, 13.093, 22.446], [-13.614, 21.822, 22.446], [-12.305, 17.894, 22.446], [-4.157, 13.82, 23.957], [-2.848, 9.892, 23.957], [-1.538, 5.964, 23.957], [-9.831, 18.622, 23.957], [-8.522, 14.694, 23.957], [-15.506, 23.423, 23.957], [-14.196, 19.495, 23.957]]}, "structure_relaxed_by_DFT": {"cell_angstrom": [[3.055, 3.055, 0.0], [-18.332, 18.332, 0.0], [0.0, 0.0, 29.457]], "elements": ["C", "C", "C", "C", "C", "C", "C", "C", "C", "C", "C", "C", "Ti", "Ti", "Ti", "Ti", "Ti", "Ti", "Ti", "Ti", "Ti", "Ti", "Ti", "Ti", "C", "C", "C", "C", "C", "C", "C", "C", "C", "C", "C", "C", "Ti", "Ti", "Ti", "Ti", "Ti", "Ti", "Ti", "Ti", "Ti", "Ti", "Ti", "Ti", "C", "C", "C", "C", "C", "C", "C", "C", "C", "C", "C", "C", "Ti", "Ti", "Ti", "Ti", "Ti", "Ti", "Ti", "Ti", "Ti", "Ti", "Ti", "Ti", "C", "C", "C", "C", "C", "C", "C", "C", "C", "C", "C", "C", "Ti", "Ti", "Ti", "Ti", "Ti", "Ti", "Ti", "Ti", "Ti", "Ti", "Ti", "Ti", "Sb", "Sb", "Sb", "Sb", "Sb", "Sb", "Sb", "Sb", "Sb", "Sb", "Sb", "Sb", "Sb", "Sb", "Sb", "Sb", "Sb", "Sb", "Sb", "Sb", "Sb", "Sb", "Sb", "Sb", "Sb", "Sb", "Sb", "Sb", "Sb", "Sb", "Sb", "Sb", "Sb", "Sb", "Sb", "Sb", "Sb", "Sb", "Sb", "Sb", "Sb", "Sb"], "positions_angstrom": [[-13.748, 16.803, 5.5], [-13.748, 19.858, 5.5], [-10.693, 13.748, 5.5], [-10.693, 16.803, 5.5], [-7.638, 10.692, 5.5], [-7.638, 13.748, 5.5], [-4.583, 7.637, 5.5], [-4.583, 10.692, 5.5], [-1.527, 4.582, 5.5], [-1.527, 7.637, 5.5], [-16.804, 19.858, 5.5], [1.528, 4.582, 5.5], [-15.276, 15.276, 5.599], [-15.276, 18.332, 5.599], [-12.221, 12.221, 5.599], [-12.221, 15.276, 5.599], [-9.166, 9.166, 5.599], [-9.166, 12.221, 5.599], [-6.11, 6.11, 5.599], [-6.11, 9.166, 5.599], [-3.055, 3.055, 5.599], [-3.055, 6.11, 5.599], [-18.332, 18.332, 5.599], [0.0, 3.055, 5.599], [-15.276, 15.276, 7.687], [-15.276, 18.332, 7.687], [-12.221, 12.221, 7.687], [-12.221, 15.276, 7.687], [-9.166, 9.166, 7.687], [-9.166, 12.221, 7.687], [-6.111, 6.111, 7.687], [-6.111, 9.166, 7.687], [-3.055, 3.055, 7.687], [-3.055, 6.111, 7.687], [0.0, 0.0, 7.687], [0.0, 3.055, 7.687], [-13.749, 16.804, 7.687], [-16.804, 16.804, 7.687], [-10.694, 13.749, 7.687], [-13.749, 13.749, 7.687], [-7.638, 10.694, 7.687], [-10.694, 10.694, 7.687], [-4.583, 7.638, 7.687], [-7.638, 7.638, 7.687], [-1.528, 4.583, 7.687], [-4.583, 4.583, 7.687], [1.528, 1.528, 7.687], [-1.528, 1.528, 7.687], [-13.746, 16.796, 9.838], [-16.804, 16.799, 9.845], [-10.688, 13.742, 9.857], [-13.75, 13.746, 9.839], [-7.634, 10.698, 9.855], [-10.692, 10.692, 9.862], [-4.574, 7.644, 9.846], [-7.626, 7.643, 9.843], [-1.533, 4.573, 9.842], [-4.582, 4.579, 9.848], [1.526, 1.522, 9.858], [-1.528, 1.516, 9.856], [-15.266, 15.263, 9.824], [-15.268, 18.319, 9.819], [-12.224, 12.221, 9.832], [-12.227, 15.279, 9.827], [-9.155, 9.166, 9.829], [-9.162, 12.223, 9.815], [-6.108, 6.115, 9.831], [-6.095, 9.161, 9.829], [-3.061, 3.057, 9.824], [-3.052, 6.11, 9.828], [-0.004, -0.005, 9.815], [-0.009, 3.054, 9.833], [-15.283, 15.271, 12.024], [-15.276, 18.328, 11.997], [-12.222, 12.22, 12.018], [-12.216, 15.268, 12.03], [-9.156, 9.168, 12.012], [-9.172, 12.203, 12.114], [-6.076, 6.139, 12.026], [-6.079, 9.194, 12.028], [-3.085, 3.026, 12.022], [-3.053, 6.096, 12.016], [0.025, -0.036, 12.086], [-0.01, 3.041, 12.027], [-13.75, 16.798, 11.948], [-16.782, 16.774, 11.903], [-10.716, 13.763, 11.924], [-13.748, 13.74, 11.953], [-7.602, 10.679, 11.915], [-10.681, 10.697, 11.936], [-4.557, 7.64, 11.953], [-7.616, 7.653, 11.953], [-1.544, 4.573, 11.956], [-4.58, 4.58, 11.919], [-16.796, 19.837, 11.915], [-1.565, 1.54, 11.928], [-4.529, 11.55, 14.846], [-0.434, 10.736, 14.823], [-17.307, 25.232, 14.868], [-10.387, 16.53, 14.83], [-5.882, 15.602, 14.396], [-15.704, 21.644, 14.296], [-11.325, 20.337, 14.774], [-2.194, 12.32, 16.455], [-1.01, 8.375, 16.306], [-17.998, 22.855, 16.375], [-7.882, 17.105, 16.156], [-6.384, 13.278, 16.131], [-13.207, 22.231, 15.794], [-12.136, 18.114, 16.46], [-4.172, 13.834, 18.636], [-2.862, 9.906, 18.636], [-1.553, 5.977, 18.636], [-9.846, 18.635, 18.636], [-8.537, 14.707, 18.636], [-15.52, 23.436, 18.636], [-14.211, 19.508, 18.636], [-4.754, 11.506, 20.146], [-0.389, 10.633, 20.146], [-17.412, 25.037, 20.146], [-10.428, 16.307, 20.146], [-6.063, 15.434, 20.146], [-16.102, 21.108, 20.146], [-11.738, 20.235, 20.146], [-2.281, 12.233, 22.417], [-0.971, 8.305, 22.417], [-17.994, 22.709, 22.417], [-7.955, 17.035, 22.417], [-6.645, 13.106, 22.417], [-13.629, 21.836, 22.417], [-12.32, 17.908, 22.417], [-4.172, 13.834, 23.927], [-2.862, 9.906, 23.927], [-1.553, 5.977, 23.927], [-9.846, 18.635, 23.927], [-8.537, 14.707, 23.927], [-15.52, 23.436, 23.927], [-14.211, 19.508, 23.927]]}, "run_times": ["search of a film's placings with PET-MAD (138 atoms): 80 s on 16 vCPUs (AMD EPYC).", "r²SCAN+rVV10 relaxation of a slab, 5 runs (42 to 138 atoms): 69 to 322 s each on 16 vCPUs (AMD EPYC, Intel Xeon)."]}